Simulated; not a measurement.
{"formula": "HfSnO4", "space_group": "I-4m2", "property": "band gap under pressure", "method": {"name": "r²SCAN, from cells of slightly less and more volume with the shape and atoms relaxed, at 0 K", "program": "dft", "known_error": "In our tests of r²SCAN on nine mostly stiff crystals without moments, the gap's dE/d ln V was on average 1.0 eV from the measured one and its dE/dP 7 meV per GPa, though a soft crystal's error per GPa can be many times that."}, "notes": ["The slopes leave out spin–orbit coupling, which can change them.", "The remaining notes are on the crystal's structure and ground state.", "The gap in r²SCAN is typically 20 to 30% too narrow, by our tests."], "values": {"gap_slope_with_pressure_meV_per_GPa": 42.5, "gap_slope_with_log_volume_eV": -7.75, "least_direct_gap_slope_with_log_volume_eV": -9.75, "hydrostatic_bulk_modulus_GPa": 182}, "structure": {"cell": {"a": 3.962, "c": 10.615}, "sites": [["Hf", "2a", 0, 0, 0], ["Sn", "2c", 0, 0.5, 0.25], ["O", "4e", 0, 0, 0.202], ["O", "4f", 0, 0.5, 0.0521]], "relaxed_in": "r²SCAN", "starting_structure": "a calculated one from the Alexandria database"}, "ground_state": {"method": "r²SCAN", "program": "dft", "energy_above_hull_meV_per_atom": 75, "band_gap_eV": 3.84, "band_gap_with_spin_orbit_eV": 3.84, "magnetic_order": "none"}, "notes_on_the_results": {"notes": ["With 2% less and more volume (steps of 0.02 in ln V), and the shape and atoms relaxed, the pressure changes by +3.80 and −3.50 GPa, which is a bulk modulus of 182 GPa. Each 1% of volume changes a by 0.28% and c by 0.44%.", "The r²SCAN gap changes by +156 meV when squeezed and by −154 meV when stretched, so dE/d ln V is −7.75 eV and dE/dP is 42.5 meV per GPa.", "The least direct gap changes by +197 meV when squeezed and by −193 meV when stretched, so its dE/d ln V is −9.75 eV and its dE/dP is 53.5 meV per GPa.", "The remaining notes are on the crystal's structure and ground state.", "Another structure of this formula, one from Alexandria in space group I4_1md, lies 26 meV per atom below the crystal."]}, "run_times": {"this_property": ["r²SCAN relaxation in a fixed cell, 5 runs (6 atoms, 512 k-points): from 8 s (1 step) to 15 s (2 steps) on 4 vCPUs (AMD EPYC), summing to 62 s.", "r²SCAN single point with band energies, 3 runs (6 atoms, 128 k-points): from 6 s (bands at 39 k-points) to 9 s (bands at 50 k-points) on 4 vCPUs (AMD EPYC), summing to 23 s.", "Together these used 5.7 vCPU-minutes."]}}